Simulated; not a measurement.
{"formula": "Hf2TiNi3PdAs4", "space_group": "Pm", "property": "relaxed structure and formation energy", "method": {"name": "r²SCAN", "program": "dft", "known_error": "On compounds other than oxides and halides in our tests, it missed measured formation enthalpies by 0.06 eV per atom and volumes by 1.6% on average. Its competing phases and elements may have used any of our builds. Put on one zero, their energies agreed within 0.13 meV per atom in nine of ten, but about one magnetic run in fifty ended in another state."}, "notes": ["A learned potential took the relaxation's first steps, and DFT finished it. No distortion of lower symmetry was looked for, except any that an order of spins or orbitals brings, so the crystal may be unstable against one.", "The values with spin–orbit coupling rest on a further run, with no atom moved. All the others leave it out.", "The hull is built from a list of measured and predicted phases of these elements, in the same method. Most of those were relaxed by a learned potential and then loosely by DFT, which in a few left the potential's cell as it was.", "In our tests the cohesive energies of 22 transition metals missed by 0.4 eV per atom on average, and a compound carries its elements' errors in proportion.", "The states at the Fermi level are averaged over about 0.1 eV.", "A label such as Hf1 counts that element's sites, in the structure's order.", "The formation energy is relative to hcp Hf, ω-Ti (lower in r²SCAN than its usual form), ferromagnetic fcc Ni, fcc Pd (ferromagnetic in r²SCAN, unlike the real metal; the moments lower that metal by about 10 meV per Pd atom) and black As (not its usual form).", "Our list of phases has no other structure of this formula, so none was compared."], "values": {"formation_energy_eV_per_atom": -0.778, "energy_above_hull_meV_per_atom": 24, "cohesive_energy_eV_per_atom": 5.05, "band_gap_eV": 0.0, "states_at_fermi_level_per_eV_per_atom": 0.17, "unenhanced_sommerfeld_coefficient_mJ_per_K2_per_mol_of_atoms": 0.39, "density_g_per_cm3": 9.28, "volume_Å3_per_atom": 16.05, "magnetic_order": "none", "formation_energy_with_spin_orbit_eV_per_atom": -0.777, "band_gap_with_spin_orbit_eV": 0.0, "states_at_fermi_level_with_spin_orbit_per_eV_per_atom": 0.17, "dimensions_of_bonding": 3, "is_polar": true, "nearest_neighbours_Å": {"Ni–As": 2.34, "Pd–As": 2.46, "Hf–As": 2.58, "Ti–As": 2.65}, "neighbours": {"Hf1": "5 As (1 at 2.58, 2 at 2.66 and 2 at 2.74 Å), 5 Ni (2 at 2.87, 1 at 3.12 and 2 at 3.13 Å), 1 Pd at 2.87 Å and 2 Ti at 3.24 and 3.45 Å [1 more As at 3.59 Å]", "Hf2": "5 As (2 at 2.67, 1 at 2.76 and 2 at 2.80 Å), 4 Ni (1 at 2.74, 2 at 2.80 and 1 at 2.99 Å), 2 Pd at 2.99 Å and 2 Ti at 3.37 Å [1 more As at 3.50 Å]", "Ti": "5 As (2 at 2.65, 1 at 2.68 and 2 at 2.73 Å), 5 Ni (1 at 2.72, 2 at 2.81 and 2 at 2.87 Å), 1 Pd at 3.16 Å and 4 Hf (1 at 3.24, 2 at 3.37 and 1 at 3.45 Å) [1 more As at 3.55 Å]", "Ni1": "4 As (2 at 2.37 and 2 at 2.46 Å), 2 Ni at 2.60 Å, 1 Ti at 2.72 Å and 3 Hf (2 at 2.80 and 1 at 3.12 Å) [NiAs₄ tetrahedron, angles 102 to 113°]", "Ni2": "4 As (1 at 2.34, 1 at 2.38 and 2 at 2.40 Å), 2 Ni at 2.60 Å, 3 Hf (1 at 2.74 and 2 at 3.13 Å) and 2 Ti at 2.81 Å [NiAs₄ tetrahedron, angles 101 to 116°]", "Ni3": "4 As (2 at 2.38, 1 at 2.46 and 1 at 2.74 Å), 2 Ti at 2.87 Å, 3 Hf (2 at 2.87 and 1 at 2.99 Å) and 2 Pd at 2.88 Å [NiAs₄ tetrahedron, uneven bonds, angles 93 to 119°]", "Pd": "4 As (1 at 2.46, 2 at 2.51 and 1 at 2.52 Å), 3 Hf (1 at 2.87 and 2 at 2.99 Å), 2 Ni at 2.88 Å and 1 Ti at 3.16 Å [PdAs₄ tetrahedron, angles 97 to 119°]", "As1": "3 Ni (2 at 2.40 and 1 at 2.46 Å), 1 Pd at 2.46 Å and 3 Hf (1 at 2.58 and 2 at 2.80 Å)", "As2": "3 Ni (2 at 2.38 and 1 at 2.46 Å), 1 Pd at 2.52 Å, 2 Hf at 2.67 Å and 1 Ti at 2.68 Å", "As3": "2 Ni at 2.34 and 2.74 Å, 2 Pd at 2.51 Å, 2 Ti at 2.65 Å and 3 Hf (2 at 2.74 and 1 at 2.76 Å)", "As4": "4 Ni (2 at 2.37, 1 at 2.38 and 1 at 2.46 Å), 2 Hf at 2.66 Å and 2 Ti at 2.73 Å"}, "shortest_distances_of_other_pairs_Å": {"Hf–Hf": 3.78, "Ti–Ti": 3.78, "Pd–Pd": 3.78}, "lowest_mixture_of_other_formulas": [{"formula": "Hf3Ni3As4", "space_group": "I-43d", "share_of_atoms": 0.498, "formation_energy_eV_per_atom": -0.851, "structure_is_from": "Alexandria"}, {"formula": "Ti3Ni4As4", "space_group": "Pm", "share_of_atoms": 0.333, "formation_energy_eV_per_atom": -0.76, "structure_is_from": "OQMD"}, {"formula": "HfPd5As", "space_group": "P4/mmm", "share_of_atoms": 0.084, "formation_energy_eV_per_atom": -0.684, "structure_is_from": "Alexandria"}, {"formula": "Hf3Pd4As4", "space_group": "Pm", "share_of_atoms": 0.075, "formation_energy_eV_per_atom": -0.847, "structure_is_from": "OQMD"}, {"formula": "NiPd2As2", "space_group": "Ibam", "share_of_atoms": 0.01, "formation_energy_eV_per_atom": -0.381, "structure_is_by_analogy": true}], "energy_above_that_mixture_meV_per_atom": 24}, "structure": {"cell": {"a": 6.445, "b": 3.776, "c": 7.254, "beta": 89.88}, "sites": [["Hf", "1a", 0, 0, 0], ["Hf", "1b", 0.4521, 0.5, 0.5034], ["Ti", "1a", 0.5168, 0, 0.1222], ["Ni", "1a", 0.6029, 0, 0.7555], ["Ni", "1b", 0.3589, 0.5, 0.8717], ["Ni", "1b", 0.8184, 0.5, 0.2503], ["Pd", "1a", 0.121, 0, 0.3806], ["As", "1a", 0.2258, 0, 0.7066], ["As", "1a", 0.7349, 0, 0.4364], ["As", "1b", 0.2354, 0.5, 0.1752], ["As", "1b", 0.7235, 0.5, 0.9215]], "relaxed_in": "r²SCAN", "before_relaxation": {"source": "a calculated one from the Open Quantum Materials Database", "space_group": "Pm", "cell": {"a": 6.433, "b": 3.8, "c": 7.336, "beta": 90.09}, "sites": [["Hf", "1a", 0, 0, 0], ["Hf", "1b", 0.451, 0.5, 0.5039], ["Ti", "1a", 0.5177, 0, 0.1258], ["Ni", "1a", 0.6006, 0, 0.7563], ["Ni", "1b", 0.3507, 0.5, 0.8711], ["Ni", "1b", 0.8226, 0.5, 0.2515], ["Pd", "1a", 0.1219, 0, 0.3793], ["As", "1a", 0.2194, 0, 0.7045], ["As", "1a", 0.7351, 0, 0.4385], ["As", "1b", 0.2366, 0.5, 0.1756], ["As", "1b", 0.7202, 0.5, 0.9238]]}}, "notes_on_the_results": {"notes": ["Through its 5 As, Hf1 shares edges with 2 Hf, 2 Ti, 5 Ni and 1 Pd, and corners with 4 Hf (Hf–As–Hf 133 to 137°), 4 Ti, 5 Ni and 3 Pd. Through its 5 As, Hf2 shares edges with 2 Hf, 2 Ti, 4 Ni and 2 Pd, and corners with 4 Hf (Hf–As–Hf 133 to 137°), 6 Ni and 2 Pd. Through its 5 As, Ti shares edges with 4 Hf, 2 Ti, 5 Ni and 1 Pd, and corners with 4 Hf, 5 Ni and 3 Pd. Through its 4 As, Ni1 shares edges with 3 Hf, 1 Ti and 2 Ni, and corners with 3 Hf, 3 Ti, 6 Ni (Ni–As–Ni 106 to 128°) and 2 Pd. Through its 4 As, Ni2 shares edges with 3 Hf, 2 Ti and 2 Ni, and corners with 5 Hf, 4 Ni (Ni–As–Ni 104 to 121°) and 4 Pd. Through its 4 As, Ni3 shares edges with 3 Hf, 2 Ti and 2 Pd, and corners with 3 Hf, 2 Ti and 8 Ni (Ni–As–Ni 105 to 128°). Through its 4 As, Pd shares edges with 3 Hf, 1 Ti and 2 Ni, and corners with 5 Hf, 3 Ti, 6 Ni and 2 Pd (Pd–As–Pd 97°).", "No lower state came from starting with parallel or opposed spins.", "It has no gap, as the valence and conduction bands overlap, by at least 0.27 eV.", "With spin–orbit coupling it has no gap, as the valence and conduction bands overlap by at least 0.24 eV. Without it there is none, as they overlap by at least 0.27 eV. The two overlaps come from different k-points, so a change in them needn't all be the coupling's."]}, "run_times": {"relaxation_and_ground_state": ["The learned potential PET-OMat, first guess at the structure, which DFT may not use (11 atoms): 8 s on 4 vCPUs (Intel Xeon).", "r²SCAN single point, 4 runs (11 atoms): from 28 s to 33 s (both of those: 192 k-points, light settings) on 4 vCPUs, summing to 2.1 min.", "r²SCAN single point, 8 runs: from 17 s (11 atoms, 192 k-points, spin-polarised, light settings) to 46 s (22 atoms, 96 k-points, spin-polarised, light settings) on 16 vCPUs, summing to 4.2 min.", "r²SCAN relaxation (11 atoms, 210 k-points, 6 steps): 21 s on 16 vCPUs (AMD EPYC).", "r²SCAN single point with band energies, 3 runs (11 atoms, 252 k-points): from 14 s (bands at 35 k-points) to 57 s (bands at 1,148 k-points) on 16 vCPUs (AMD EPYC), summing to 1.8 min.", "r²SCAN single point with density of states (11 atoms, 96 k-points, 768-point k-mesh for the density of states): 22 s on 16 vCPUs (AMD EPYC).", "r²SCAN+SOC single point with density of states (11 atoms, 96 k-points, 768-point k-mesh for the density of states): 62 s on 16 vCPUs (AMD EPYC).", "r²SCAN+SOC single point with band energies (11 atoms, 96 k-points, bands at 15 k-points): 32 s on 16 vCPUs (AMD EPYC).", "Together these used 2.4 vCPU-hours."]}}